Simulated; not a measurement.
{"formula": "Ba(AsF6)F", "space_group": "P-1", "property": "point defect", "of": {"defect": "Ge on As's site"}, "method": {"name": "r²SCAN supercell at one k-point, searched from several starting structures in PBEsol, corrected for its size, and set against HSE06's band edges", "program": "VASP 6.6.1, with our DFT code for the band edges and the permittivity, and pydefect 0.10.1 for the correction", "known_error": "Twenty-four acceptors' levels were 0.26 eV from measured ones on average, and mostly too deep; formation energies were 0.5 eV off for Schottky and Frenkel pairs, nearly all in halides, and a like calculation of neutral oxygen vacancies was 0.8 eV off."}, "notes": ["Charges from +1 to −1 were calculated, in a supercell of 90 atoms whose images lie 10.9 Å apart. There, at one mean-value k-point, away from Γ, VASP relaxed eight defect structures with PBEsol, and then, with r²SCAN, the best at each charge that the defect held. A relaxation stops, often at its first step in the second functional, once it is predicted to gain under 4 meV more in the first or 8 meV in the second, and that gain is counted. One that runs out of steps may have up to 50 meV left. The size correction (after Kumagai and Oba) uses a static permittivity of 6.8 to 8.1 by axis.", "Only the nearest neighbours are listed, so longer bonds may be left out.", "The remaining notes are on the crystal's structure and ground state.", "The gap of a halide in r²SCAN is typically 25 to 35% too narrow, by our tests."], "caution": "Some of these results are doubtful; see the notes after them.", "structure": {"cell": {"a": 4.75, "b": 7.469, "c": 7.633, "alpha": 106.83, "beta": 102.17, "gamma": 90.23}, "sites": [["Ba", "2i", 0.1691, 0.3368, 0.2783], ["As", "2i", 0.3543, 0.1872, 0.7902], ["F", "2i", 0.0882, 0.0642, 0.846], ["F", "2i", 0.1305, 0.1816, 0.5783], ["F", "2i", 0.212, 0.3956, 0.9007], ["F", "2i", 0.2851, 0.5809, 0.5994], ["F", "2i", 0.3776, 0.6884, 0.2565], ["F", "2i", 0.4258, 0.7995, 0.9905], ["F", "2i", 0.4899, 0.977, 0.6895]], "relaxed_in": "r²SCAN", "starting_structure": "a guess, made by putting other elements into another crystal's structure, and relaxing or resizing it with learned potentials"}, "values": {"stable_charges": null, "transition_levels": null, "formation_energy_with_fermi_level_at_valence_band_top_eV": null, "formation_energy_with_fermi_level_in_mid_gap_eV": null}, "ground_state": {"method": "r²SCAN", "program": "our DFT code", "energy_above_hull_meV_per_atom": 0, "magnetic_order": "none"}, "notes_on_the_results": {"notes": ["The band edges are HSE06's, by our DFT code, 6.4 eV apart. Aligned by the mean electrostatic potential, HSE06's valence-band top lies 0.99 eV below r²SCAN's, and its conduction-band bottom 0.62 eV above r²SCAN's, whose gap is 4.77 eV with the supercell's settings. Unless it is said below, a deep level stays put while those edges move, so its depth changes by that edge's shift.", "The defect's levels aren't settled, since at a charge of +1 a run didn't finish or didn't settle.", "The study goes on without counting those runs of the defect, so none of the numbers below is settled. That leaves no calculated state at a charge of +1, though one there may be stable. It may lie far lower, so any formation energy below may be far too high, and any charge beyond those that were calculated is a guess. As the Fermi level rises through the gap, the defect's charge goes from 0 to −1. (0/−1) lies 1.65 eV above the valence-band top and 4.74 eV below the conduction-band bottom: its hole traps itself on a pair of F that were 2.53 Å apart. That comes from the closed shell's own orbital, counted from the band edge, which avoids the self-interaction that spreads such a carrier. This level moves with that edge, so HSE06's shift is no part of its depth.", "At a charge of −1, it has 6 F at 1.80 to 1.84 Å, where As had 6 F at 1.73 to 1.75 Å. At a charge of 0 the defect has the trapped hole. It is shared by two F, which close from 2.53 to 1.98 Å and hold 50% of its orbital each.", "Formation energy, not settled: −0.40 eV with the Fermi level in mid-gap (1.15 eV at the valence-band top and −3.59 eV at the conduction-band bottom), under the conditions of growth that favour the defect most, with chemical potentials, counted from the elements at 0 K, of −9.41 eV for Ge and −8.46 eV for As, in equilibrium with F₂ gas at 1000 K and 1 bar and solid BaGeF₆ from the Materials Project. Where the energy is below zero, the defect would form until it had moved the Fermi level.", "At a charge of 0 the defect can capture an electron from the conduction-band bottom, which frees 4.74 eV. Its luminescence isn't settled, since its levels aren't, so these numbers are only for information. The atoms then move, by 6.1 amu^½ Å in mass-weighted distance, and give 2.66 eV to phonons, so the emission peaks at 2.08 eV. Of that relaxation, 0.60 eV is the correction for the cell's size, mostly for the ions' polarisation beyond it. The motion and its forces are only those within the cell. By the forces that set off that motion, the phonons' mean energy is 54 meV, and so the Huang–Rhys factor is 50. That makes the band 0.89 eV wide at half its height in the cold, and 1.01 eV at 300 K. The two states' parabolas cross 0.41 eV up, which is the classical barrier to capture without light. Any error in HSE06's gap passes into these energies.", "At a charge of +1 at least one starting structure didn't settle, or rearranged the whole cell, and is left out."]}, "run_times": {"this_property": ["Our DFT code, r²SCAN single point (18 atoms, 45 k-points): 18 s on 4 vCPUs (AMD EPYC).", "Our DFT code, HSE06 single point with band energies (18 atoms, 24 k-points, bands at 3 k-points): 83 s on 16 vCPUs (AMD EPYC).", "Our DFT code, r²SCAN single point with band energies (18 atoms, 72 k-points, bands at 4 k-points): 8 s on 16 vCPUs (AMD EPYC).", "Our DFT code, r²SCAN DFPT Γ-point phonons, permittivity and Born charges with their ground state (18 atoms, 45 k-points, further k-points of its own for the field's response): 59 s on 16 vCPUs (AMD EPYC).", "pydefect, finite-size charge corrections, 13 runs: 2 to 4 s each on 4 vCPUs (AMD EPYC), summing to 33 s.", "Its runs, timed or not, include those on the perfect crystal, and any on an element, but not those behind its hull of competing phases."]}}